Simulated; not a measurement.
{"formula": "TlSbTeSe", "space_group": "R3m", "property": "Mössbauer parameters", "of": {"nucleus": "121Sb"}, "method": {"name": "r²SCAN+rVV10", "program": "dft", "known_error": "In our tests its isomer shifts missed 16 measured ones by 0.5 mm/s on average, and its quadrupole couplings missed 83 measured ones of various elements, three of them Sb's, by 10% in the median."}, "notes": ["The parameters are for atoms at rest. Velocities are for the γ ray of 37.13 keV. The coupling is eQVzz, for the ground level's tabulated quadrupole moment Q of −543 mb (Stone, IAEA, INDC(NDS)-0833, 2021).", "The isomer shift is against InSb, from the density at the nucleus by a straight line that is fitted to the measured shifts of 16 sites. In our tests that line put InSb itself at +0.47 mm/s, and not at zero. How well it ranks similar crystals hasn't been tested.", "Spin–orbit coupling is left out, which can move the gradients at and beside Tl, Sb and Te. In our tests it moved some heavy elements' by next to nothing, and Bi's in Bi₂Se₃ by over half.", "The remaining notes are on the crystal's structure and ground state.", "Without spin–orbit coupling, a narrow gap in r²SCAN+rVV10 of a compound of Sb, Te, Hg or Tl can be too wide as well as too narrow.", "With spin–orbit coupling a gap in r²SCAN+rVV10 is usually too narrow, so it needn't be nearer the real one than the gap without."], "values": {"sites": {"Sb": {"isomer_shift_mm_per_s": -7.19, "quadrupole_coupling_mm_per_s": 0.44, "Vzz_1e21_V_per_m2": -1.01, "asymmetry": 0, "Vzz_axis": "along c"}}}, "structure": {"cell": {"a": 4.296, "c": 23.159}, "sites": [["Tl", "3a", 0, 0, 0], ["Sb", "3a", 0, 0, 0.4853], ["Te", "3a", 0, 0, 0.2274], ["Se", "3a", 0, 0, 0.75]], "relaxed_in": "r²SCAN+rVV10", "starting_structure": "a calculated one from the Open Quantum Materials Database"}, "ground_state": {"method": "r²SCAN+rVV10", "program": "dft", "energy_above_hull_meV_per_atom": 5, "magnetic_order": "none"}, "notes_on_the_results": {"notes": ["By Löwdin's projections, Sb's valence shell holds 1.94 s and 2.56 p electrons, of which the p orbital along the axis of Vzz holds 0.85 electrons, and the two across it 0.86 each on average. These counts move charge from anions to cations, so they compare only between sites with like neighbours, and to about 0.03 electron. In our tests an imbalance of under 0.2 electron followed the gradient poorly. In a few test crystals an s electron was worth about −19 mm/s of shift, and a p electron +1."]}, "run_times": {"this_property": ["r²SCAN+rVV10 single point with electric field gradients (4 atoms, 392 k-points): 13 s on 4 vCPUs (AMD EPYC).", "r²SCAN+rVV10 single point (4 atoms, 392 k-points): 14 s on 4 vCPUs (AMD EPYC).", "Together these used 1.8 vCPU-minutes."]}}